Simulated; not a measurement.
{"formula": "In(OH)3", "space_group": "R-3", "property": "the gap in a hybrid whose exact exchange follows the crystal's screening at every distance", "method": {"name": "a range-separated dielectric-dependent hybrid, starting from the crystal as relaxed in r²SCAN", "program": "dft", "run_in": "DD-RSH-CAM with spin–orbit coupling", "in_general": "DD-RSH-CAM (Chen et al., 2018, Phys. Rev. Materials 2, 073803) has full exact exchange at short range, and at long range a share 1/ε∞, by r²SCAN. Elements beyond Ni bring spin–orbit coupling, except beside some lanthanides. Zero-point motion is omitted. On 37 semiconductors without O or Cu, at measured cells, its mean error was 0.16 eV, and plain HSE06's 0.22. Many oxides' gaps are 0.5 to 1 eV too wide. The DFT code gives the permittivity, the screening and the levels. Our own scripts fit the range, and find the band edges, taking levels between the k-mesh's points from a like hybrid of shorter range.", "caveats": ["The real crystal is cubic, with each H in one of two places at random. This is an ordered model of it."]}, "notes": ["The DFT code calculated the crystal as relaxed in r²SCAN, with no atom moved, and made its orbitals self-consistent in the dielectric-dependent hybrid DD-RSH-CAM. Here its share of exact exchange falls from 100% at short range to 33.2% at long range, and the rest is PBE's. The share is half way down when two electrons are 0.35 Å apart."], "values": {"band_gap_by_DD-RSH-CAM_in_eV": 6.75, "excess_of_the_least_direct_gap_over_the_band_gap_by_DD-RSH-CAM_in_eV": 0.13, "electronic_permittivity_by_r²SCAN": 3.01, "inverse_range_of_the_screening_in_Å⁻¹": 1.37}, "structure": {"cell": {"a": 11.324, "c": 6.859}, "sites": [["In", "3a", 0, 0, 0], ["In", "9e", 0.5, 0, 0], ["O", "18f", 0.0074, 0.1629, 0.1759], ["O", "18f", 0.0528, 0.2732, 0.6037], ["H", "18f", 0.0235, 0.5992, 0.6505], ["H", "18f", 0.0734, 0.8807, 0.7382]], "relaxed_in": "r²SCAN", "starting_structure": "a calculated one from the Materials Project"}, "notes_on_the_results": {"notes": ["The share at long range is the inverse of the electronic permittivity, which by perturbation theory in r²SCAN is 3.01, the mean of the principal values 3.01, 3.01 and 3.01.", "The inverse range, μ = 1.37 Å⁻¹, is fitted to the screening, as calculated at 1054 wavevectors in the random-phase approximation on r²SCAN's bands.", "Band gap in DD-RSH-CAM, with spin–orbit coupling: 6.75 eV, indirect, from the zone-boundary point k = (0, 1, 0.5) to Γ. The least direct gap is 6.88 eV, at Γ. Without the coupling the band gap is 6.76 eV. Here k is in the reciprocal axes of the conventional cell."]}, "run_times": {"this_calculation": ["r²SCAN DFPT permittivity and Born charges with their ground state (28 atoms, 32 k-points, further k-points of its own for the field's response): 30 s on 16 vCPUs (AMD EPYC).", "RPA@r²SCAN dielectric matrix at one q-point with its ground state (28 atoms, 2 k-points, 1,059 empty bands, 150 eV screening cutoff): 29 s on 16 vCPUs (AMD EPYC).", "DD-RSH-CAM single point (28 atoms, 3×3×3 k-mesh): 20 s on 16 vCPUs (AMD EPYC).", "DD-RSH-CAM's screened stand-in single point with band energies (28 atoms, 3×3×3 k-mesh, bands at 3 k-points): 35 s on 16 vCPUs (AMD EPYC).", "r²SCAN+SOC single point with band energies (28 atoms, 3×3×3 k-mesh, with a search for the band edges over many further k-points): 7 s on 16 vCPUs (AMD EPYC).", "DD-RSH-CAM+SOC single point (28 atoms, 3×3×3 k-mesh): 3.9 min on 16 vCPUs (Intel Xeon).", "DD-RSH-CAM's screened stand-in+SOC single point with band energies (28 atoms, 3×3×3 k-mesh, bands at 1 k-point): 3.1 min on 16 vCPUs (AMD EPYC).", "Together these used 2.4 vCPU-hours."]}}